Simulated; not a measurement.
{"formula": "TlAgBiBr6", "space_group": "P-31c", "property": "optical response and colour of a metal", "method": {"name": "r²SCAN+rVV10", "program": "dft", "known_error": "In our tests on 21 metals, its reflectance near 633 nm missed the measured one by 4 percentage points in the median, but by 19 to 28 in copper, TiN and AuAl₂, and in an earlier test by 38 in VN."}, "notes": ["The spectrum is that of independent particles, without local fields or spin–orbit coupling. The free electrons' damping isn't calculated, but taken as 0.1 eV. The transitions between bands are smeared by 0.1 eV, and their lifetimes, which would smooth peaks and dips, are left out.", "A reflectance is a flat surface's at normal incidence, and the colour is that of its mirror reflection in daylight. They and ε are means over polarisations. The film is free-standing and has that mean ε, and the sunlight is AM1.5G. The sphere is far smaller than the wavelength, and a value for a range is a mean over photon energy.", "The lowest plasmon is taken as the first energy at which ε₁ rises through zero with an ε₂ under 2, or under 5 if that zero is sharp. The strongest peak of energy loss can lie far higher."], "caution": "The crystal's structure or ground state is in some doubt; see the notes after the results.", "values": {"unscreened_plasma_energy_of_free_electrons_eV": 1.5, "least_unscreened_plasma_energy_over_polarisations_eV": 1.42, "polarisation_of_plasmon_and_onset": "along c", "lowest_plasmon_eV": 1.0, "interband_onset_eV": 0.36, "width_of_clear_window_above_plasmon_eV": 0.0, "reflectance_percent": {"450 nm": 18, "550 nm": 16, "633 nm": 15, "650 nm": 14}, "permittivity_at_633_nm": {"ε1": 4.8, "ε2": 0.97}, "interband_ε2": {"0.5 eV": 6.0, "0.75 eV": 8.3, "1 eV": 1.7, "1.25 eV": 1.6, "1.5 eV": 1.3, "2 eV": 1.0, "3 eV": 2.8, "5 eV": 6.4}, "colour_CIELAB": {"L*": 47, "a*": 1, "b*": -5, "C*": 5}, "sunlight_absorbed_by_an_opaque_piece_percent": 82, "daylight_through_a_10_nm_film_percent": 83, "width_of_hyperbolic_range_eV": 0.0, "absorption_of_a_small_sphere_in_water_um2_per_um3": {"400 to 700 nm": 4.8, "700 to 1350 nm": 5.7}, "mean_interband_ε2_from_800_to_2500_nm": 4.0}, "structure": {"cell": {"a": 7.135, "c": 13.326}, "sites": [["Tl", "2b", 0, 0, 0], ["Ag", "2c", "1/3", "2/3", 0.25], ["Bi", "2d", "2/3", "1/3", 0.25], ["Br", "12i", 0.0083, 0.3548, 0.1285]], "relaxed_in": "r²SCAN+rVV10", "starting_structure": "a calculated one from the Alexandria database"}, "ground_state": {"method": "r²SCAN+rVV10", "program": "dft", "energy_above_hull_meV_per_atom": 54, "magnetic_order": "none"}, "notes_on_the_results": {"notes": ["The free electrons' plasma energy is 1.50 eV (1.4 across c and 1.6 along c). The plasmon is given for light polarised along c, where the crystal conducts best. That polarisation's ε₁ first rises through zero at 0.43 eV, but with an ε₂ of 7.1 that is too damped to count as a plasmon. The lowest zero that is sharp, or has little loss, is the plasmon at 1.00 eV. By axis, the lowest plasmons are: none under 8 eV (a zero at 0.41 eV is too damped) across c and 1.00 eV (a zero at 0.43 eV is too damped) along c.", "Up to 8 eV, the mean ε₂ of the transitions between bands has local peaks of 12 at 0.6 eV, 2.7 at 3.0 eV and 6.3 at 5.0 eV. For light polarised along c, the ε₂ of the transitions between bands first reaches 1 at 0.36 eV. It is over 1 at the plasmon, so no clear window, in which it would stay under 1, opens there.", "Between 0.5 and 5 eV, a small sphere of it in water absorbs with its most prominent peak at 0.88 eV, where its cross-section for each volume is 21 μm² per μm³ and ε is −2.6 + 3.2i for the polarisation that absorbs most. By 5 eV that cross-section has risen further, to 36. The sphere's plasmon needs ε₁ near −3.5 and a small ε₂.", "From 0.62 eV to 0.70 eV, ε₁ is negative for one polarisation and positive for another, and that is the widest of several such stretches. But to count as hyperbolic it has to be larger in size than ε₂ in both, and no such range is 0.05 eV wide. Within that stretch it comes nearest at 0.66 eV, where ε is 2.3 + 12i across c and −2.1 + 13i along c.", "The remaining notes are on the crystal's structure and ground state.", "In our runs, under 1% of the halogen-rich crystals that began from a measured structure were metals without moments. So the real crystal may distort, split its valences or take moments, and have a gap, though HSE06 seldom opened one in such a metal's own structure."]}, "run_times": {"this_property": ["r²SCAN+rVV10 single point with independent-particle optics (18 atoms, 144 k-points, 247 bands, k·p interpolation between the k-points): 71 s on 16 vCPUs (Intel Xeon)."]}}